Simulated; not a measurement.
{"formula": "KPaV2O8", "space_group": "P-3m1", "property": "elastic stiffness", "method": {"name": "r²SCAN, from the stresses under strains of about 1% with the atoms relaxed, at 0 K", "program": "dft", "known_error": "In our tests of r²SCAN on semiconductors and insulators without moments, the bulk modulus was typically 6% from the measured one (167 crystals), and the shear modulus 4%, mostly too high (57), but no tested crystal had Pa."}, "notes": ["The constants are the independent ones, in Voigt's notation, with x along a and y in the plane of a and b.", "The first three moduli are a polycrystal's, as Hill's means of Reuss's and Voigt's bounds, and they give the sound speeds and the Debye temperature. The hydrostatic bulk modulus is a single crystal's, in the limit of zero pressure. The minimum conductivity is Cahill's estimate of what vibrations alone would carry in the same solid fully disordered, at high temperature, and isn't the crystal's.", "An elastically stable crystal can still have unstable vibrations.", "The values leave out spin–orbit coupling.", "The remaining notes are on the crystal's structure and ground state.", "Few compounds of Pa have been made, so a missing competing phase is likelier than usual.", "Where empty 5f levels set the gap, that in r²SCAN can be far narrower than a hybrid functional's, and we haven't tested it against measurement."], "caution": "Some of these results are doubtful; see the notes after them.", "structure": {"cell": {"a": 5.806, "c": 7.43}, "sites": [["K", "1a", 0, 0, 0], ["Pa", "1b", 0, 0, 0.5], ["V", "2d", "1/3", "2/3", 0.2427], ["O", "2d", "1/3", "2/3", 0.0264], ["O", "6i", 0.1692, 0.8308, 0.321]], "relaxed_in": "r²SCAN", "starting_structure": "a calculated one from the Alexandria database"}, "values": {"bulk_modulus_GPa": 30.1, "shear_modulus_GPa": 16.8, "young_modulus_GPa": 42.4, "poisson_ratio": 0.26, "elastically_stable": true, "elastic_constants_GPa": {"C11": 85.4, "C12": 38.3, "C13": 8.7, "C33": 32.6, "C44": 11.2, "C14": 5.0}, "density_g_per_cm3": 3.83, "hydrostatic_bulk_modulus_GPa": 25.2, "bulk_modulus_bounds_GPa": [25.2, 35.0], "shear_modulus_bounds_GPa": [14.5, 19.0], "universal_anisotropy_index": 2.0, "bulk_over_shear_modulus": 1.79, "young_moduli_along_x_y_z_GPa": [62.8, 62.8, 31.4], "linear_compressibilities_along_x_y_z_per_TPa": [6.16, 6.16, 27.4], "longitudinal_sound_speed_km_per_s": 3.7, "transverse_sound_speed_km_per_s": 2.09, "mean_sound_speed_km_per_s": 2.33, "debye_temperature_K": 264, "minimum_lattice_thermal_conductivity_W_per_m_K": 0.64}, "ground_state": {"method": "r²SCAN", "program": "dft", "energy_above_hull_meV_per_atom": 0, "magnetic_order": "none"}, "notes_on_the_results": {"notes": ["The crystal is so anisotropic that its polycrystal's bulk modulus, and what follows from that, is only a rough guide."]}, "run_times": {"this_property": ["r²SCAN relaxation in a fixed cell for the elastic constants, 4 runs (12 atoms, 100 k-points): from 14 s (5 steps) to 15 s (6 steps) on 16 vCPUs (Intel Xeon), summing to 58 s.", "r²SCAN relaxation in a fixed cell for the elastic constants (12 atoms, 100 k-points, 1 step): 15 s on 4 vCPUs (Intel Xeon).", "Together these used 16 vCPU-minutes."]}}